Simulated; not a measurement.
{"formula": "LaY2Pt", "space_group": "Cmcm", "property": "electric field gradients and quadrupole couplings", "method": {"name": "r²SCAN", "program": "dft", "known_error": "These runs use the DFT code's usual PAW data, as the ground state did."}, "notes": ["The gradients are for atoms at rest. Vzz is the tensor's principal value of largest size. A coupling is the size of eQVzz/h, for the isotope's tabulated quadrupole moment Q (Stone, IAEA, INDC(NDS)-0833, 2021).", "Spin–orbit coupling is left out, which can move the gradients at and beside Pt. In our tests it moved some heavy elements' by next to nothing, and Bi's in Bi₂Se₃ by over half.", "We haven't compared a gradient at Pt with measurement, so the known error doesn't cover it.", "The gradients are those of the magnetic state, whose order, uneven filling of the orbitals or slight distortion can give a site a gradient or an asymmetry that the structure's symmetry forbids. Where it makes a site's atoms differ, the largest is given. An NQR line leaves out the hyperfine field of that order, which would split it."], "caution": "Some of these results are doubtful; see the notes after them.", "structure": {"cell": {"a": 3.84, "b": 12.71, "c": 9.685}, "sites": [["La", "4c", 0, 0.0757, 0.25], ["Y", "8f", 0, 0.3573, 0.0679], ["Pt", "4c", 0, 0.7599, 0.25]], "relaxed_in": "r²SCAN", "starting_structure": "a calculated one from the Alexandria database"}, "values": {"sites": {"La": {"Vzz_1e21_V_per_m2": -9.34, "asymmetry": 0.49, "isotope": "139La", "quadrupole_coupling_size_MHz": 46.5, "highest_NQR_line_MHz": 9.73}, "Y": {"Vzz_1e21_V_per_m2": 1.8, "asymmetry": 0.24}, "Pt": {"Vzz_1e21_V_per_m2": 33.9, "asymmetry": 0.27, "Vzz_axis": "along a"}}}, "ground_state": {"method": "r²SCAN", "program": "dft", "energy_above_hull_meV_per_atom": null, "magnetic_order": "ferromagnetic", "kind_of_order_is_decided_in_this_method": false}, "notes_on_the_results": {"notes": ["By Löwdin's projections in the DFT code, Pt's d orbitals hold 8.96 electrons, and dxy + dx²−y² − (dxz + dyz)/2 − dz² is −0.01, with z along the axis of Vzz. These counts move charge from anions to cations, so they compare only between sites with like neighbours, and to about 0.03 electron. A positive imbalance makes Vzz more positive, but uneven p orbitals, which aren't counted, often outweigh it.", "The gradient at Pt is what is left of large parts that cancel.", "At La and Y, a coarser mesh of k-points may change the gradient by up to a quarter, or by 0.04 × 10²¹ V/m² where it is small.", "The remaining notes are on the crystal's structure and ground state.", "The magnetic order is undecided, since a rougher run with opposed spins, which are slight within the atomic spheres, ended near or below parallel spins and wasn't followed up. DFT often gives a metal weak moments that the real one lacks, so this one's may not be real.", "We don't give the energy above the hull, which is in doubt."]}, "run_times": {"this_property": ["r²SCAN single point with electric field gradients (8 atoms, 1,800 k-points, spin-polarised): 2.2 min on 16 vCPUs (Intel Xeon).", "r²SCAN single point with electric field gradients on a coarser k-mesh as a check (8 atoms, 864 k-points, spin-polarised): 1.8 min on 16 vCPUs (Intel Xeon).", "r²SCAN single point (8 atoms, 432 k-points, spin-polarised): 60 s on 16 vCPUs (Intel Xeon).", "Together these used 79 vCPU-minutes."]}}